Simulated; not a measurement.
{"formula": "MgNiRhSb", "space_group": "F-43m", "property": "band gap", "method": {"name": "HSE06, without phonons or spin–orbit coupling", "program": "dft", "known_error": "In our tests HSE06 closed several narrow gaps, of up to 0.3 eV, and an optical one of 0.75 eV. A zero can also be false where the real crystal has a lower symmetry."}, "values": {"band_gap_eV": 0.0, "band_gap_with_spin_orbit_eV": null}, "structure": {"cell": {"a": 6.226}, "sites": [["Mg", "4a", 0, 0, 0], ["Ni", "4c", 0.25, 0.25, 0.25], ["Rh", "4d", 0.75, 0.75, 0.75], ["Sb", "4b", 0.5, 0.5, 0.5]], "relaxed_in": "r²SCAN", "starting_structure": "a calculated one from the Open Quantum Materials Database"}, "ground_state": {"method": "r²SCAN", "program": "dft", "energy_above_hull_meV_per_atom": 143, "band_gap_eV": 0.0, "band_gap_with_spin_orbit_eV": 0.0, "magnetic_order": "none"}, "notes_on_the_results": {"notes": ["HSE06 with spin–orbit coupling wasn't run, since so plain a metal would have no gap with it either."]}, "run_times": {"this_property": ["HSE06 single point with band energies (4 atoms, 6×6×6 k-mesh, bands at 2 k-points): 7 s on 16 vCPUs (AMD EPYC)."]}}